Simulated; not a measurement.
{"formula": "ZrN", "space_group": "Fm-3m", "property": "relaxed structure and ground state", "method": {"name": "r²SCAN", "program": "ABINIT 10.8.3", "in_general": "The crystal is relaxed with density functional theory in ABINIT, a plane-wave PAW code, using r²SCAN, a meta-GGA functional, with spin. DFT starts from a learned potential's guess (PET-MAD or PET-OMat) where that lies near the starting structure, and from the starting structure too where the guess goes far. A few collinear magnetic orders are tried wherever a moment survives, and the relaxation keeps the starting symmetry unless such an order lowers it. All this is at 0 K, for perfectly ordered crystals, without zero-point energy, spin–orbit coupling, a Hubbard U or long-range dispersion forces. ABINIT's PAW files are the JTH set, which was made with PBE.", "caveats": ["With this program's PAW files, the formation energies of some oxides, nitrides and fluorides lay 0.04 to 0.07 eV per atom from another program's in tests."]}, "structure": {"cell": {"a": 4.586}, "sites": [["Zr", "4a", 0, 0, 0], ["N", "4b", 0.5, 0.5, 0.5]], "relaxed_in": "r²SCAN", "starting_structure": "a measured one from the Crystallography Open Database", "before_relaxation": {"space_group": "Fm-3m", "cell": {"a": 4.578}, "sites": [["Zr", "4a", 0, 0, 0], ["N", "4b", 0.5, 0.5, 0.5]]}}, "values": {"volume_Å3_per_atom": 12.06, "density_g_per_cm3": 7.25, "formation_energy_eV_per_atom": -1.935, "band_gap_eV": 0.0, "magnetic_order": "none"}, "measured": ["Measured at an unlisted temperature: a = 4.578 Å (Monatshefte für Chemie 106, 1137, 1975; COD 1538058). The relaxed volume is 0.5% larger."], "notes_on_the_results": {"notes": ["Relaxed ZrN: space group Fm-3m, 2 atoms in the primitive cell, 12.06 Å³ per atom, 7.25 g/cm³", "Neighbours: Zr has 6 N at 2.29 Å and 12 Zr at 3.24 Å [ZrN₆ octahedron]. N has 6 Zr at 2.29 Å.", "Formation energy: −1.935 eV per atom, from ω-Zr (space group P6/mmm, lower in r²SCAN than its usual form) and N₂ molecules.", "Magnetism: no moments. No lower state came from starting with parallel spins.", "Band gap (r²SCAN): none, so it is a metal. The density of states at the Fermi level, averaged over about 0.1 eV, is 0.33 per eV per atom."]}, "run_times": {"this_calculation": ["ABINIT, r²SCAN single point, 3 runs (2 atoms, light settings): from 26 s (12×12×12 k-mesh) to 44 s (12×12×12 k-mesh, spin-polarised) on 16 vCPUs (AMD EPYC), summing to 1.7 min.", "The learned potential PET-OMat, finite-difference Hessian to precondition DFT's relaxation, 2 runs (2 atoms): 9 s each on 4 vCPUs (Intel Xeon).", "ABINIT, r²SCAN relaxation, 2 runs (2 atoms, 2 steps): 50 s (16×16×16 k-mesh) and 60 s (12×12×12 k-mesh) on 16 vCPUs (AMD EPYC).", "ABINIT, r²SCAN single point with band energies (2 atoms, 12×12×12 k-mesh, bands at 145 k-points): 40 s on 16 vCPUs (AMD EPYC).", "Together these used 68 vCPU-minutes."]}}